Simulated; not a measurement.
{"formula": "CeYb3S6", "space_group": "P2_1/m", "property": "a calculation that gave no result", "of": {"calculation": "harmonic phonons", "settings": {"functional": "r2SCAN", "listed": true}}, "method": {"name": "harmonic phonons, for the crystal as relaxed in r²SCAN+rVV10", "program": "dft"}, "notes": ["The remaining notes are on the crystal's structure and ground state.", "r²SCAN leaves the 4f electron of trivalent Ce at the Fermi level, which can make an insulator a metal. A partly filled 4f shell has several states in r²SCAN, and a calculation can end in one that is up to 0.1 eV per atom above the lowest. r²SCAN binds trivalent Yb too weakly, by about 0.6 eV for each Yb atom beyond its usual error, and divalent YbCl₂ by 0.4, in our tests against measurement. It also puts Yb's filled 4f levels too high, which narrows the gap of a compound of divalent Yb or closes it.", "r²SCAN+rVV10 can give a metal moments that are too large, or that the real one lacks, and can choose the wrong order."], "caution": "The crystal's structure or ground state is in some doubt; see the notes after the results.", "structure": {"cell": {"a": 11.171, "b": 3.939, "c": 10.859, "beta": 108.98}, "sites": [["Ce", "2e", 0.1972, 0.25, 0.051], ["Yb", "2e", 0, 0.25, 0.6773], ["Yb", "2e", 0.3355, 0.25, 0.443], ["Yb", "2e", 0.5866, 0.25, 0.1622], ["S", "2e", 0.1134, 0.25, 0.4795], ["S", "2e", 0.2495, 0.25, 0.8107], ["S", "2e", 0.5571, 0.25, 0.3932], ["S", "2e", 0.5975, 0.25, 0.9185], ["S", "2e", 0.7756, 0.25, 0.7416], ["S", "2e", 0.9605, 0.25, 0.111]], "relaxed_in": "r²SCAN+rVV10", "starting_structure": "a calculated one from the Materials Project"}, "ground_state": {"method": "r²SCAN+rVV10", "program": "dft", "energy_above_hull_meV_per_atom": 24, "magnetic_order": "ferrimagnetic", "kind_of_order_is_decided_in_this_method": false}, "notes_on_the_results": {"notes": ["The spectrum isn't settled, since with the k-points and the smearing of the runs for the forces, and no atom moved, a moment ended 1.3 μB from its value in the relaxed crystal.", "The remaining notes are on the crystal's structure and ground state.", "The crystal's relaxation moved far from the starting structure.", "The magnetic order is undecided, since the runs disagree on how the lowest states rank.", "With an open 4f shell on Yb, the crystal may really have a gap: in our tests r²SCAN left none in NaYbS₂, to which HSE06 gave 2.2 eV."]}, "run_times": {"this_calculation": ["r²SCAN+rVV10 single point (20 atoms, 128 k-points, spin-polarised): 61 min on 16 vCPUs (AMD EPYC)."]}}